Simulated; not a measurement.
{"property": "capture of carriers at a defect's level", "host": "SiGe, ordered as zinc blende (the real alloy is random)", "formula": "SiGe", "space_group": "F-43m", "defect": "P on a site of Ge next to Sb on a site of Si", "symbol": "P_Ge–Sb_Si", "level": "(+1/0)", "series": ["Capture at the levels of P_Ge–Sb_Si in SiGe, ordered as zinc blende (the real alloy is random)", "Capture at the (+1/0) level of P_Ge in SiGe, ordered as zinc blende (the real alloy is random), alone and with a neighbouring defect", "Capture at the (+1/0) level of Sb_Si in SiGe, ordered as zinc blende (the real alloy is random), alone and with a neighbouring defect"], "method": "Every value is calculated by DFT, and not measured, in our plane-wave PAW DFT code. Each is under its method's name: the screened hybrid HSE06; DD-r²SCAN, which is r²SCAN with a share of 1/ε∞ = 0.081 of unscreened exact exchange; the middle-range hybrid HISS; or plain r²SCAN, whose gap is too narrow. The cell has 216 sites, on r²SCAN's lattice, with a shifted 2×2×2 k-mesh and smooth cutoffs centred on 360 eV (HSE06 and HISS) and 390 eV (DD-r²SCAN and r²SCAN). The defect's runs and the band edges take large frozen cores for Ge. Each charge's start came from a search of many sites, shapes and spins in r²SCAN and HSE06, on an earlier build. HSE06 relaxed those starts. To find two states that a downhill path joins, one charge's structure is then given the other charge and relaxed. Each method relaxed both states at those spins, and followed each along the line through the minima, with closed shells kept unpolarised. Lower electronic states were searched for at both minima's structures, and not at the other points. The points take a looser SCF tolerance than the default, which moved a test's energy by under 0.2 meV. Where the carrier leaves its orbital on the defect, the difference of the two curves is extended as a straight line. Levels have Kumagai and Oba's correction (Phys. Rev. B 89, 195205), and count from that method's own band edges. Cross-sections follow Alkauskas, Yan and Van de Walle (Phys. Rev. B 90, 075202), on each method's anharmonic curves. All take HSE06's electron–phonon coupling with the bands within 26 meV of the edge, uncorrected for the cell's charge, and a point charge's Sommerfeld factor at HSE06's harmonic mean mass. That analysis is by our own code. There is no spin–orbit coupling, dispersion term, vibrational entropy or narrowing of the gap by vibrations.", "lab_check": {"result": "This kind missed most of the marks that were set before it was compared with measurements. Only its levels passed. The figures are HSE06's, mostly for Si, Ge and GaN, and no gate oxide or silicon nitride was checked.", "levels": "Passed in HSE06 and DD-r²SCAN, and missed in the other two. 55 of 57 were found, and missed by 0.13 eV on average (10% of the gap), and by up to 0.67. DD-r²SCAN's missed by 0.13, HISS's by 0.18 and r²SCAN's by 0.28. Differences within a host missed by 0.14 eV, which is 90% of their mean size, though those over 0.2 eV had the right sign in 93% of pairs. The only three in oxides (Ga₂O₃ and ZnO) were all about 0.4 eV too shallow (34 to 71% of their depth). HSE06's gaps of GaN and AlN are 8% too narrow, and the other hybrids' 5 to 16% too wide. Oxides' gaps may be further off.", "relaxation_energies": "Missed. 20 were too large by 0.17 eV on average (53% of the measured mean), as an offset and not a factor, and the other hybrids' were larger still. In GaN about 0.07 eV of that comes from how the measured ones are defined. Changes within a host were good to 28%, and those over 0.1 eV had the right sign in 96% of pairs. Ten phonon energies were 37% too low, largely as they leave out the ions beyond the cell.", "light": "Missed. All 16 energies were too low, by 0.45 eV on average (17%; DD-r²SCAN's missed by 12% and HISS's by 11%) and by up to 1.3 in ZnO, though changes over 0.2 eV within a host all had the right sign. Ten widths in GaN were within 11% on average, but their order was unreliable.", "cross_sections": "Missed badly. 30 of 44 got a value. The 16 that release under three times their relaxation energy were off by a median factor of 10, and by up to 10⁵. The other 14 were off by a median factor of about 6,000, and by up to 10¹⁰ or more, nearly all too low, as were all 7 at attractive centres.", "barriers": "Missed. The cross-sections' own had a value for only 11, which missed by 0.02 eV on average, or as much as their size. Of the 16 classical barriers on the curves, 8 were under 0.1 eV, and the rest were 0.12 to 2.3 eV. So a high barrier or a small cross-section here doesn't show that the real capture is slow."}, "known_error": "A random sample, of 69 levels of 25 defects, was repeated in HSE06 in a cell about twice as large, at one k-point. In gaps over 2 eV the levels moved by 0.3% of the gap on average, the relaxation energies by 1.5% of their mean and the barriers by 5% of theirs. In narrower gaps those were 1.3%, 7% and 27%, the last mostly in a few cases. Cross-sections typically moved under twofold, but at worst by over 10⁵ (in Ge). By the later, fuller set of those repeats, about one in nine distances between the minima, and one in seven Huang–Rhys factors, moved by 10% or more. Searching 26 crossings in all coordinates changed their barriers by about 20% of their mean, and lowered 5 by over 0.1 eV. In a small cell, VASP's HSE06 repeated 172 sums of the two relaxation energies to 0.3% of their mean in the wider gaps, and to 0.5% in the narrower. In one more it ended in another electronic state, and was 55% higher. A barrier that rests on an extended curve is rough. Searching 61 defects again, with three times the random moves, found a lower state at 7 of their 183 stable charges (4%).", "definitions": "Q is the mass-weighted distance along the straight line from the higher charge's minimum (x = 0) to the lower's (x = 1). A charge's relaxation energy is its energy at the other's structure above its own minimum. Its phonon energy is from the cell's curvature along Q about that minimum, and its Huang–Rhys factor counts the phonons in its relaxation. A barrier on the curves is the least classical energy at which the two states meet, with the carrier at its band's edge. Tunnelling or a crossing off the line can make a real activation energy far lower, and a repulsive centre's field adds to it. Marcus's is (released − λ)²/4λ, for the mean relaxation energy λ, where the two are within twofold. A capture is inverted if it releases more than the final charge's relaxation energy. Light's energies are vertical ones, between the level and that band's edge. They're given where they lie in the gap and both charges keep the carrier on the defect, and don't show that it glows. A width is at half height, for a Gaussian. It takes one vibration along the line for all those in the cell, and so is narrower than they would give wherever soft and stiff ones both take part. A cross-section is for direct capture by many phonons alone, into one final structure, and is the coefficient over √(3kT/m), with the density-of-states mass. It leaves out capture through excited or hydrogen-like states, other vibrations, Auger capture and light, so a real one can be far larger. The carrier is taken to be in its band, though many oxides trap holes by themselves. A host's atom between the sites, with an empty site beside it, has sometimes just swung aside by about 1 Å, with its bonds whole. A small v is a vacancy.", "notes_with_values_in_HSE06_unless_they_name_another_method": ["Some of these results are doubtful; see the notes after them."], "band_gap_eV": {"HSE06": 1.09, "DD-r²SCAN": 1.1, "HISS": 1.35, "r²SCAN": 0.77}, "level_above_valence_band_eV": {"HSE06": 0.6, "DD-r²SCAN": 0.62, "HISS": 0.83, "r²SCAN": 0.44}, "distance_between_the_minima_u½Å": {"HSE06": 5.31, "DD-r²SCAN": 4.8, "HISS": 4.73, "r²SCAN": 4.8}, "longest_move_of_an_atom_Å": {"HSE06": 0.75, "DD-r²SCAN": 0.68, "HISS": 0.69, "r²SCAN": 0.67}, "states": [{"charge": 1, "net_spin_μB": 1, "structure_in_HSE06": "One P lies 0.38 Å from a 4-fold site of Ge, with 3 Si at 2.29 Å and 1 Sb at 2.78 Å. One Sb lies on a 4-fold site of Si, with 3 Ge at 2.61 Å and 1 P at 2.78 Å. Those two atoms are 2.78 Å apart.", "relaxation_energy_eV": {"HSE06": 0.67, "DD-r²SCAN": 0.61, "HISS": 0.68, "r²SCAN": 0.58}, "phonon_energy_meV": {"HSE06": 19, "DD-r²SCAN": 19, "HISS": 20, "r²SCAN": 18}, "Huang_Rhys_factor": {"HSE06": 36.0, "DD-r²SCAN": 33.0, "HISS": 33.0, "r²SCAN": 32.0}}, {"charge": 0, "net_spin_μB": 0, "structure_in_HSE06": "One P lies between the sites, with 3 Si at 2.26 Å. One Sb lies on a 4-fold site of Si, with 3 Ge at 2.61 Å and 1 P at 3.28 Å. A 4-fold site of Ge is empty, 1.14 Å from the P and 2.15 Å from the Sb. Those two atoms are 3.28 Å apart.", "relaxation_energy_eV": {"HSE06": 0.35, "DD-r²SCAN": 0.29, "HISS": 0.35, "r²SCAN": 0.23}, "phonon_energy_meV": {"HSE06": 16, "DD-r²SCAN": 14, "HISS": 15, "r²SCAN": 13}, "Huang_Rhys_factor": {"HSE06": 22.0, "DD-r²SCAN": 21.0, "HISS": 23.0, "r²SCAN": 18.0}}], "electron_capture": {"reaction": "P_Ge–Sb_Si(+1) + e⁻ → P_Ge–Sb_Si(0)", "centre": "attractive", "energy_released_eV": {"HSE06": 0.49, "DD-r²SCAN": 0.48, "HISS": 0.52, "r²SCAN": 0.33}, "barrier_rests_on_an_extended_curve_in": "HSE06, DD-r²SCAN, HISS and r²SCAN", "barrier_on_the_curves_eV": {"HSE06": 0.06, "DD-r²SCAN": 0.11, "HISS": 0.06, "r²SCAN": 0.04}, "Marcus's_barrier_eV": {"HSE06": 0.0, "HISS": 0.0}, "emitted_light_eV": {"HSE06": 0.14, "DD-r²SCAN": 0.19, "HISS": 0.16, "r²SCAN": 0.1}, "its_width_at_0_K_eV": {"HSE06": 0.1, "DD-r²SCAN": 0.1, "HISS": 0.12, "r²SCAN": 0.08}, "absorbed_light_that_frees_the_carrier_eV": {"DD-r²SCAN": 1.09, "HISS": 1.19}, "doubts_on_the_cross_section": "A value over 1.3e-13 cm² passes what s-wave scattering allows at 300 K, so it only shows that the capture is very fast.", "direct_multiphonon_cross_section_at_300_K_cm²": {"HSE06": 1.3e-13, "DD-r²SCAN": 3.1e-14, "HISS": 9.4e-14, "r²SCAN": 2.5e-13}, "its_range_among_the_hybrids_in_decades": 0.6, "in_HSE06": {"coupling_eV_per_u½Å": 0.018, "coupling_taken_at": "P_Ge–Sb_Si(0)", "Sommerfeld_factor_at_300_K": 6.7, "coefficient_at_300_K_cm³_per_s": 2.6e-06, "cross_section_cm²": {"150 K": 9.2e-14, "450 K": 1.3e-13}, "its_activation_energy_near_300_K_eV": 0.01}}, "hole_capture": {"reaction": "P_Ge–Sb_Si(0) + h⁺ → P_Ge–Sb_Si(+1)", "centre": "neutral", "energy_released_eV": {"HSE06": 0.6, "DD-r²SCAN": 0.62, "HISS": 0.83, "r²SCAN": 0.44}, "barrier_rests_on_an_extended_curve_in": "HISS", "barrier_on_the_curves_eV": {"HSE06": 0.0, "DD-r²SCAN": 0.0, "HISS": 0.01, "r²SCAN": 0.01}, "Marcus's_barrier_eV": {"HSE06": 0.0, "HISS": 0.05}, "emitted_light_eV": {"HISS": 0.16}, "absorbed_light_that_frees_the_carrier_eV": {"HSE06": 0.95, "DD-r²SCAN": 0.91, "HISS": 1.19, "r²SCAN": 0.67}, "direct_multiphonon_cross_section_at_300_K_cm²": {"HSE06": 2.3e-15, "DD-r²SCAN": 2.2e-15, "HISS": 1.6e-15, "r²SCAN": 1.2e-15}, "its_range_among_the_hybrids_in_decades": 0.2, "in_HSE06": {"coupling_eV_per_u½Å": 0.004, "coupling_taken_at": "P_Ge–Sb_Si(+1)", "Sommerfeld_factor_at_300_K": 1.0, "coefficient_at_300_K_cm³_per_s": 3.9e-08, "cross_section_cm²": {"150 K": 4.1e-15, "450 K": 1.6e-15}, "its_activation_energy_near_300_K_eV": -0.02}}, "agreement_between_methods": {"the_level_lies": {"in the gap's upper half": "HSE06, DD-r²SCAN, HISS and r²SCAN"}, "the_lower_barrier_on_the_curves_is": {"the hole's": "HSE06 and DD-r²SCAN", "neither, within 0.05 eV or both too high": "HISS and r²SCAN"}, "the_electron's_capture_is": {"inverted": "HSE06, DD-r²SCAN, HISS and r²SCAN"}, "the_hole's_capture_is": {"not inverted": "HSE06 and r²SCAN", "inverted": "DD-r²SCAN and HISS"}, "range_of_λ_among_the_hybrids_as_percent_of_its_mean": 13}, "atoms_in_HSE06": {"orbital_that_takes_the_carrier": "By Löwdin's projections at x = 0.43 and one k-point, which can make like atoms differ, it has 31% on P1 (mostly p) and 23% on Sb1 (mostly p), and 7% on the half of the atoms that is furthest from the defect.", "bonds_and_near_distances_that_change_most_Å_from_+1_to_0": ["P1–Sb1 2.778 → 3.284", "Si3–P1 2.288 → 2.264", "Si1–P1 2.288 → 2.264", "Si2–P1 2.288 → 2.264", "Si5–Ge5 2.396 → 2.386", "Si4–Ge4 2.396 → 2.386"], "columns": "atom | place at x = 0, in Å from the defect's middle | move to x = 1, in Å | moments at x = 0 and 1, in μB", "nearest_atoms": ["P1 | 0.80 0.80 -0.80 | 0.43 0.43 -0.43 | 0.24 0.00", "Sb1 | -0.80 -0.80 0.80 | 0.14 0.14 -0.14 | 0.22 0.00", "Si1 | 2.00 2.00 0.73 | 0.00 0.00 0.02 | 0.02 0.00", "Si2 | -0.73 2.00 -2.00 | -0.02 0.00 0.00 | 0.02 0.00", "Si3 | 2.00 -0.73 -2.00 | 0.00 -0.02 0.00 | 0.02 0.00", "Ge1 | -2.33 0.67 2.33 | 0.04 -0.07 -0.04 | 0.04 0.00", "Ge2 | 0.67 -2.33 2.33 | -0.07 0.04 -0.04 | 0.04 0.00", "Ge3 | -2.33 -2.33 -0.67 | 0.04 0.04 0.07 | 0.04 0.00", "Ge4 | 3.39 0.61 -3.39 | 0.01 -0.04 -0.01 | 0.01 0.00", "Ge5 | 3.39 3.39 -0.61 | 0.01 0.01 0.04 | 0.01 0.00", "Si4 | 4.76 -0.81 -4.76 | 0.03 0.00 -0.03 | 0.01 0.00", "Si5 | 4.76 4.76 0.81 | 0.03 0.03 0.00 | 0.01 0.00"]}, "curves_in_HSE06": {"columns": "x | Q in u½Å | the cell's energy in eV above its own minimum, of P_Ge–Sb_Si(+1) | of P_Ge–Sb_Si(0). Brackets mark a point that the curve leaves out, as one charge's electrons are changing their state there or before it, and a dash one that wasn't obtained.", "points": ["-1.20 | -6.39 | 2.644 | –", "-0.95 | -5.05 | 1.474 | –", "-0.66 | -3.48 | 0.623 | (1.119)", "-0.37 | -1.94 | 0.181 | (0.679)", "0.00 | 0.00 | 0.000 | 0.349", "0.14 | 0.76 | 0.022 | 0.265", "0.29 | 1.52 | 0.082 | 0.198", "0.43 | 2.27 | 0.168 | 0.141", "0.57 | 3.03 | 0.272 | 0.091", "0.71 | 3.79 | 0.390 | 0.047", "0.86 | 4.55 | 0.522 | 0.014", "1.00 | 5.31 | 0.675 | 0.000", "1.40 | 7.43 | (1.031) | 0.187", "1.69 | 8.95 | – | 0.651", "1.96 | 10.38 | – | 1.405", "2.26 | 11.99 | – | 2.563"]}, "host_crystal": {"primitive_cell_Å": ["2.7734 -2.7734 0.0000", "-2.7734 0.0000 -2.7734", "2.7734 2.7734 0.0000"], "supercell_matrix": [[3, 6, 3], [3, 0, 3], [3, 0, -3]], "nearest_image_Å": 16.6, "means_over_directions_in_HSE06": {"optical_permittivity": 12.37, "static_permittivity": 12.4}, "masses_of_one_band_and_valley_in_HSE06": {"electron": {"density_of_states": 0.33, "harmonic_mean": 0.26}, "hole": {"density_of_states": 0.46, "harmonic_mean": 0.16}}}, "notes_on_the_results": {"notes_with_values_in_HSE06_unless_they_name_another_method": ["In P_Ge–Sb_Si(0), P has left its site.", "In HSE06, DD-r²SCAN, HISS and r²SCAN an atom moves by over 0.6 Å, so one straight vibration describes the change only roughly."]}, "run_times": ["HSE06 relaxation and search for lower electronic states in our DFT code, 3 runs (216 atoms): 43 to 53 s each on one H100.", "HSE06 in our DFT code: both charges' relaxations, the points of both curves, and the searches for lower electronic states (216 atoms): 384 s on one H100.", "HSE06 relaxation of the perfect supercell, and band edges in the primitive cell, in our DFT code (216 atoms): 20 s on one H200.", "HSE06 electron–phonon couplings with the band edges in our DFT code (216 atoms): 294 s on one H100.", "DD-r²SCAN in our DFT code: both charges' relaxations, the points of both curves, and the searches for lower electronic states (216 atoms): 559 s on one H100.", "DD-r²SCAN relaxation of the perfect supercell, and band edges in the primitive cell, in our DFT code (216 atoms): 28 s on one H200.", "HISS in our DFT code: both charges' relaxations, the points of both curves, and the searches for lower electronic states (216 atoms): 535 s on one H100.", "HISS relaxation of the perfect supercell, and band edges in the primitive cell, in our DFT code (216 atoms): 24 s on one H200.", "r²SCAN in our DFT code: both charges' relaxations, the points of both curves, and the searches for lower electronic states (216 atoms): 3,388 s on 32 vCPUs (Intel Xeon 6975P-C).", "r²SCAN relaxation of the perfect supercell, and band edges in the primitive cell, in our DFT code (216 atoms): 45 s on 32 vCPUs (AMD EPYC)."]}